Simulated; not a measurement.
{"formula": "NbB", "space_group": "Cmcm", "property": "sound speeds, the Debye temperature, and rough estimates of the thermal conductivity", "method": {"name": "Christoffel's equation for sound, starting from the crystal as relaxed in rVV10", "program": "VASP 6.6.1", "run_in": "rVV10", "by_quantity": ["Debye temperature, longitudinal speed of sound, transverse speed of sound: rVV10, from the elastic constants"], "in_general": "The elastic constants, from strained cells in the ground state's own method, give the speeds and the Debye temperature. Cahill's model gives the conductivity of a glass, and Slack's formula a rough one for the crystal, with no scattering calculated and the anharmonicity guessed from Poisson's ratio. In our test on 51 measured crystals, with r²SCAN's elastic constants, Slack's was typically off by a factor of 2.6, either way. The ground state's own program gives the stresses. Our own scripts fit the elastic constants to them, and apply the published formulas."}, "structure": {"cell": {"a": 3.32, "b": 8.806, "c": 3.18}, "sites": [["Nb", "4c", 0, 0.1451, 0.25], ["B", "4c", 0, 0.4426, 0.25]], "relaxed_in": "rVV10", "starting_structure": "a measured one from the Crystallography Open Database"}, "values": {"longitudinal_sound_speed_of_a_polycrystal_in_km/s": 8.41, "shear_sound_speed_of_a_polycrystal_in_km/s": 5.18, "Debye_mean_of_the_sound_speeds_in_km/s": 5.7, "highest_sound_speed_in_any_direction_in_km/s": 8.8, "lowest_sound_speed_in_any_direction_in_km/s": 4.71, "acoustic_impedance_of_a_polycrystal_in_MRayl": 62.3, "Debye_temperature_from_the_elastic_constants_in_K": 749, "least_lattice_thermal_conductivity_at_300_K_by_Cahill's_model_in_W/(m_K)": 1.48, "lattice_thermal_conductivity_at_300_K_by_Slack's_formula_in_W/(m_K)": null}, "notes_on_the_results": {"notes": ["Sound, from the elastic constants by VASP's rVV10: in a polycrystal 8.41 km/s lengthwise and 5.18 in shear, from a bulk modulus of 259 GPa, a shear modulus of 199 GPa and a density of 7.41 g/cm³. Its acoustic impedance is 62.3 MRayl.", "The three waves' speeds in km/s are 7.95, 5.72 and 5.36 along a; 8.22, 5.36 and 5.08 along b; 8.37, 5.72 and 5.08 along c. Over all directions they range from 4.71 to 8.80.", "Debye temperature: 749 K, from a mean speed of 5.70 km/s, which is over the single crystal's directions and weights the slowest waves most.", "Cahill's model gives 1.48 W/(m K) at 300 K for the conductivity that its lattice would have as a glass, which is roughly the least that it could have.", "In rVV10 it is a metal, whose electrons carry and scatter heat, so Slack's estimate is left out."]}, "run_times": {"this_calculation": ["The learned potential PET-OMat, finite-difference Hessian to precondition DFT's relaxation, 6 runs (4 atoms): 8 to 12 s each on 4 vCPUs (AMD EPYC), summing to 61 s.", "VASP, rVV10 relaxation in a fixed cell for the elastic constants, 6 runs (4 atoms, 11,132 k-points, 3 steps): 20 to 37 min each on 16 vCPUs, summing to 3.2 h.", "Together these used 51 vCPU-hours."]}}